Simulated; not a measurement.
{"formula": "Mg13Co", "space_group": "C2/m", "property": "altermagnetism and spin splitting", "method": {"name": "r²SCAN", "program": "dft", "known_error": "Its classing of a given order agreed with a second analysis for all 137 antiferromagnets in our tests, so it is as sure as the calculated order and structure."}, "notes": ["The remaining notes are on the crystal's structure and ground state.", "r²SCAN puts the magnetic metals Cr, Fe and Co too low in energy beside many of their compounds, so one that has been made can seem unstable, most of all where that element is among its competing phases.", "r²SCAN can give a metal moments that are too large, or that the real one lacks, and can choose the wrong order."], "structure": {"cell": {"a": 12.356, "b": 8.732, "c": 5.615, "beta": 102}, "sites": [["Mg", "2a", 0, 0, 0], ["Mg", "4i", 0.2164, 0, 0.3744], ["Mg", "4i", 0.3874, 0, 0.0842], ["Mg", "8j", 0.0763, 0.2871, 0.3142], ["Mg", "8j", 0.1705, 0.1709, 0.806], ["Co", "2c", 0, 0, 0.5]], "relaxed_in": "r²SCAN", "starting_structure": "a calculated one from the Open Quantum Materials Database"}, "values": {"is_altermagnet": false, "largest_spin_moment_within_a_sphere_μB": 1.29}, "ground_state": {"method": "r²SCAN", "program": "dft", "energy_above_hull_meV_per_atom": 51, "magnetic_order": "antiferromagnetic"}, "notes_on_the_results": {"notes": ["In the calculated order, spins are parallel out to 5.62 Å, and opposed in all of the Co–Co pairs at 7.57 Å and in all at 8.62 Å. The real crystal's pattern can be another.", "It isn't an altermagnet, since a translation takes one spin's atoms to the other's, which makes the two spins' bands the same at every k-point. None of the orders that were searched is one."]}}